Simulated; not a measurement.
{"fragment": "Ta(HBr)(NH2)Br3", "formula": "TaH3NBr4", "face": "ε-TaN(10-11)", "about": "Part of a network of reactions for the thermal atomic layer deposition of TaN on itself. The slab was cut from the crystal at rev-vdW-DF2's lattice (a = 5.210, c = 2.913 Å), and is 9.2 Å thick, with its lowest 58% of atoms held and N outermost. In rev-vdW-DF2 it had the lowest surface energy of 12 endings with the film's own formula, of 4 low-index faces that aren't polar, each in its smallest cell. In rev-vdW-DF2's tests of this slab with Cl, CO and an adatom, a finer k-mesh than the energies' moved an energy of adsorption by up to 0.02 eV (0.7%), a wider cell (where the site was the same) by 0.006 eV (0.3%), and more held layers by 0.03 eV (1.1%), where the percentages are of those energies' mean size. Vibrations are taken on a rigid slab, so by the reduced mass the stretch of a bond to one of its N, other than H's, can be a quarter or more too low. The film is taken to be this form of the crystal, though it may grow in another, or be amorphous.", "method": "Plane-wave PAW DFT. rev-vdW-DF2 made the structures and vibrations, from starts that learned potentials proposed, and r²SCAN+rVV10, optB88-vdW and RPBE are single points on those structures. optB88-vdW is close kin to rev-vdW-DF2, so their agreement shows little, and RPBE has no dispersion, so it binds large fragments too weakly. A star marks what is adsorbed. Each fragment is alone in its cell on a clean face, where a film that grows is crowded and rough. Energies are electronic, with no zero-point energy unless they say so. The slab is Ta48N48, with its lowest 56 atoms held, in a cell of 1.12 nm² by 27.5 Å, with a dipole correction. Its k-mesh is 2×2 shifted for structures and 3×3 shifted for energies, which are extrapolated from a Gaussian smearing of 0.2 eV. Each energy had a search for lower electronic states. rev-vdW-DF2's also tested for a magnet, and the other methods have spin only where it found one. Free molecules and solids were relaxed in rev-vdW-DF2 too, in cells and meshes of their own, and each method has one cutoff for them and the slab. Atoms count as bonded within 1.22 times the sum of their covalent radii plus 0.1 Å, and hollows of different stacking aren't told apart. Wavenumbers are with the slab held still, so by the reduced mass the stretch of a bond to one of its atoms is too low, by up to about half where that atom is much the lighter.", "search": "The learned potential PET-MAD relaxed 112 starts, which were made by docking it at random sites. It then tried 96 changes to the lowest. Another learned potential relaxed 144 more starts. DFT relaxed 4 of the proposed structures.", "known_errors": ["Against 9 binding energies of H, O and small molecules on Ru, Rh and Ir, derived from measurements, the mean absolute error was 0.33 eV (29% of the mean size) in rev-vdW-DF2, 0.49 (43%) in r²SCAN+rVV10, 0.33 (29%) in optB88-vdW and 0.29 (25%) in RPBE. In rev-vdW-DF2, all of them were too strong. RPBE's error is mostly that of NH₃ and two alkanes, which it binds too weakly or not at all. In rev-vdW-DF2, 7 differences between them of over 0.2 eV (0.61 on average) were 25% off, and 100% had the right sign. So rev-vdW-DF2 missed our pass mark (0.2 eV and 25%, with differences under 50% off and 85% right in sign). Trends between faces are barely tested. No measured case had a halogen, a precursor or a large ligand, or was on Mo or a compound.", "In all 26 whole reactions that were checked against tabulated enthalpies (of metal halides, carbonyls and RuO₄), all four methods put the way from the gaseous precursor to the film too far uphill, by a mean 1.6 to 1.9 eV a molecule (47% to 57% of the mean size). Their spread doesn't show this error, and how it's shared among the steps is unknown.", "A random 75 early fragments were searched again, about three times as hard and from another seed. In rev-vdW-DF2 that found a state over 0.1 eV lower (3% of a mean formation energy) in 6 of them, by at most 0.8 eV. The larger ones among them had had about 50 to 65 starts on PET-MAD, where later ones have 112."], "first_starts_that_became_something_else_on_PET-MAD": {"Ta(NH2)Br3* + Br* + H*": 40, "Ta(NH2)Br2* + 2 Br* + H*": 17, "Ta(NH2)Br4* + H*": 11, "Ta(HBr)(NH2)Br2* + Br*": 10, "others": 29}, "formation_energy_eV": {"reaction": "Ta(solid) + 4 HBr(g) + NH3(g) → Ta(HBr)(NH2)Br3* + 2 H2(g)", "rev-vdW-DF2": -7.2, "r²SCAN+rVV10": -7.76, "optB88-vdW": -7.61, "RPBE": -5.03, "range": "2.73 eV, 40% of their mean size (0.56 eV without RPBE)", "signs": "agree"}, "in_rev-vdW-DF2": {"bonded": "Ta to 1 N and 4 Ta; Br to 1 Ta (×2); N to 1 Ta", "bonds_to_the_slab_Å": {"Ta1–N(s)": [2.17], "Ta1–Ta(s)": [2.84, 3.07, 3.31, 3.37], "Br5–Ta(s)": [2.64], "Br6–Ta(s)": [2.73], "N7–Ta(s)": [2.16]}, "own_bonds_Å": {"Ta1–Br2": 3.1, "Br2–H3": 1.45, "Ta1–Br4": 2.62, "Ta1–Br5": 2.76, "Ta1–Br6": 2.67, "Ta1–N7": 2.23, "N7–H8": 1.03, "N7–H9": 1.03}, "bader_charge_e": -0.74, "bader_charges_e": {"Ta1": 1.46, "Br2": -0.09, "H3": 0.13, "Br4": -0.58, "Br5": -0.56, "Br6": -0.55, "N7": -1.29, "H8": 0.37, "H9": 0.37}, "work_function_eV": {"clean": 4.28, "with_it": 4.05}, "d_band_centre_of_the_bonded_atoms_when_clean_eV": 0.9, "largest_move_of_a_slab_atom_Å": 0.21, "wavenumbers_cm-1": "33 39 44 48 55 67 86 93 112 113 126 150 160 166 188 236 243 368 392 478 602 786 832 1484 2429 3312 3398", "poses_and_their_eV_above_it_on_the_structures_mesh": [["Ta to 1 N and 4 Ta; Br to 1 Ta (×2); N to 1 Ta", 0.0], ["Ta to 1 N and 4 Ta; Br to 1 Ta (×2); N to 1 Ta", 0.04], ["Ta to 1 N and 3 Ta; Br to 1 Ta (×2); N to 1 Ta", 0.42]], "structure_Å": "Ta1 0.00 0.00 1.42; Br2 -0.01 0.25 4.50; H3 -1.37 -0.09 4.87; Br4 2.39 0.65 2.26; Br5 -0.51 -2.61 2.14; Br6 -2.60 -0.03 2.03; N7 -0.45 2.18 1.67; H8 0.29 2.69 2.16; H9 -1.32 2.27 2.19; Ta(s) 0.77 0.25 -1.31; Ta(s) -2.62 0.19 -0.69; Ta(s) -0.50 -2.36 -0.49; Ta(s) -0.45 2.71 -0.43; N(s) 1.17 -1.26 0.09"}, "run_times": ["a search for a fragment's poses with the learned potential PET-MAD (105 atoms): 1,739 s on 16 vCPUs (Intel Xeon).", "relaxations with a learned potential, and not DFT (105 atoms): 56 s on one shared H100.", "rev-vdW-DF2 relaxation of a slab, 5 runs (96 to 105 atoms): 72 to 384 s each on 16 vCPUs (AMD EPYC, Intel Xeon).", "rev-vdW-DF2 single point on a slab, with a search for lower electronic states, 3 runs (96 to 105 atoms): 88 to 674 s each on 16 vCPUs (AMD EPYC, Intel Xeon).", "r²SCAN+rVV10 single point on a slab, with a search for lower electronic states, 2 runs (96 to 105 atoms): 280 to 303 s each on 16 vCPUs (AMD EPYC).", "optB88-vdW single point on a slab, with a search for lower electronic states, 2 runs (96 to 105 atoms): 127 to 176 s each on 16 vCPUs (AMD EPYC, Intel Xeon).", "RPBE single point on a slab, with a search for lower electronic states, 2 runs (96 to 105 atoms): 103 to 241 s each on 16 vCPUs (Intel Xeon).", "rev-vdW-DF2 force constants of an adsorbate by finite differences in the DFT code, 2 runs (105 atoms): 695 to 1,162 s each on 16 vCPUs (AMD EPYC)."]}